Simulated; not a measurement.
{"formula": "CoGe", "space_group": "P6/mmm", "property": "electric field gradients and quadrupole couplings", "method": {"name": "r²SCAN", "program": "dft", "known_error": "In our tests on 74 crystals, 83 quadrupole couplings of various elements lay typically 10% from the measured ones, and within 25% four times in five, though small ones can be far off."}, "notes": ["The gradients are for atoms at rest. Vzz is the tensor's principal value of largest size. A coupling is the size of eQVzz/h, for the isotope's tabulated quadrupole moment Q (Stone, IAEA, INDC(NDS)-0833, 2021). A site's number counts its element's sites in the structure's order.", "The remaining notes are on the crystal's structure and ground state.", "r²SCAN puts the magnetic metals Cr, Fe and Co too low in energy beside many of their compounds, so one that has been made can seem unstable, most of all where that element is among its competing phases."], "caution": "Some of these results are doubtful; see the notes after them.", "values": {"sites": {"Co": {"Vzz_1e21_V_per_m2": -4.07, "asymmetry": 0.84, "Vzz_axis": "at right angles to c", "isotope": "59Co", "quadrupole_coupling_size_MHz": 41.3, "highest_NQR_line_MHz": 8.19}, "Ge1": {"Vzz_1e21_V_per_m2": 29.9, "asymmetry": 0.0, "isotope": "73Ge", "quadrupole_coupling_size_MHz": 142, "highest_NQR_line_MHz": 23.6}, "Ge2": {"Vzz_1e21_V_per_m2": -16.0, "asymmetry": 0.0, "isotope": "73Ge", "quadrupole_coupling_size_MHz": 75.8, "highest_NQR_line_MHz": 12.6}}}, "structure": {"cell": {"a": 4.929, "c": 3.838}, "sites": [["Co", "3f", 0.5, 0, 0], ["Ge", "1a", 0, 0, 0], ["Ge", "2d", "1/3", "2/3", 0.5]], "relaxed_in": "r²SCAN", "starting_structure": "a calculated one from the Alexandria database"}, "ground_state": {"method": "r²SCAN", "program": "dft", "energy_above_hull_meV_per_atom": 42, "magnetic_order": "none"}, "notes_on_the_results": {"notes": ["By Löwdin's projections, Co's d orbitals hold 8.02 electrons, and dxy + dx²−y² − (dxz + dyz)/2 − dz² is +0.03, with z along the axis of Vzz. These counts move charge from anions to cations, so they compare only between sites with like neighbours, and to about 0.03 electron. A positive imbalance makes Vzz more positive, but uneven p orbitals, which aren't counted, often outweigh it.", "At Ge1 and Ge2, a coarser mesh of k-points may change the gradient by up to a quarter, or by 0.04 × 10²¹ V/m² where it is small.", "Where the asymmetry is near 1, Vzz's sign and axis say little.", "The remaining notes are on the crystal's structure and ground state.", "The crystal lies 42 meV per atom above another structure of this formula, one built by analogy with a form of NiGe, in space group Pnma."]}, "run_times": {"this_property": ["r²SCAN single point with electric field gradients, 2 runs (6 atoms): 15 s (2,873 k-points) and 25 s (6,069 k-points) on 4 vCPUs (AMD EPYC).", "r²SCAN single point (6 atoms, 1,300 k-points): 13 s on 4 vCPUs (AMD EPYC).", "Together these used 3.5 vCPU-minutes."]}}